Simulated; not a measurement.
{"formula": "CrN", "space_group": "Cmcm", "property": "Raman spectrum", "method": {"name": "harmonic modes at Γ, from force constants by displacements in r²SCAN, and Raman tensors by perturbation theory in PBEsol, with Placzek's formula for a powder's areas at 532 nm and 300 K, off resonance", "program": "The DFT code, with our own scripts for the modes, their symmetries and their areas", "known_error": "In our tests on 11 magnets with a gap, ten of them with a U, half of 62 measured Raman lines were met within 1.2%, and nine in ten within 3.8%."}, "notes": ["Strongest means of largest area. Widths aren't calculated, and a narrow line may stand taller.", "At third order the DFT code takes a magnet only in a GGA without a U, whose gap is usually far too narrow, and the response may then be several times too large. So the lines' areas, the permittivity and any longitudinal frequency are unsettled, and nothing that rests on them counts as a value.", "Only a few kinds of bond are examined in naming a mode's motion, so it may also stretch others.", "Scattering by magnons is left out.", "The remaining notes are on the crystal's structure and ground state.", "The crystal's structure is within 0.1 Å of space group P6_3/mmc.", "r²SCAN can choose the wrong magnetic order, or give one to a crystal that really has none."], "caution": "Some of these results are doubtful; see the notes after them.", "structure": {"cell": {"a": 2.844, "b": 4.992, "c": 4.983}, "sites": [["Cr", "4a", 0, 0, 0], ["N", "4c", 0, 0.3297, 0.25]], "relaxed_in": "r²SCAN", "starting_structure": "a calculated one from the Open Quantum Materials Database"}, "values": {"lines_allowed_by_symmetry": 3, "strongest_line_cm-1": null, "strongest_line_percent_of_area": null, "strongest_line_efficiency_1e-9_per_cm_per_sr": null, "total_efficiency_1e-9_per_cm_per_sr": null, "lines": [{"frequency_cm-1": 543, "symmetry": "B1g", "area_percent_of_strongest": null, "kinetic_energy_and_motion": "N 100%"}, {"frequency_cm-1": 558, "symmetry": "Ag", "area_percent_of_strongest": null, "kinetic_energy_and_motion": "N 100%"}, {"frequency_cm-1": 661, "symmetry": "B3g", "area_percent_of_strongest": null, "kinetic_energy_and_motion": "N 100%; stretches Cr–N"}], "optical_modes_by_where_symmetry_allows_them": {"Raman": "Ag + B1g + B3g", "infrared": "2B1u + 2B2u + B3u", "neither Raman nor infrared": "Au"}, "mean_electronic_permittivity_in_PBEsol": null}, "ground_state": {"method": "r²SCAN", "program": "dft", "energy_above_hull_meV_per_atom": 22, "magnetic_order": "antiferromagnetic"}, "notes_on_the_results": {"notes": ["By the unsettled areas, the line of largest area, at 558 cm⁻¹ and of symmetry Ag, has an efficiency of 55176 × 10⁻⁹ per cm and steradian, and 70% of the area of all the lines. Together, they have 78319 × 10⁻⁹ per cm and steradian.", "In the vibration at 558 cm⁻¹, with the largest move of an atom taken as 0.1 Å, the first-order changes of length include −0.04 to +0.08 Å for Cr–N (2.06 to 2.07 Å long).", "With a least direct gap of only 0.53 eV in PBEsol, the Raman strengths are rough, and in our test a gap of 1.2 eV gave ZnO the wrong strongest line. They grow fast as a gap narrows, so any error in the gap shows in them, and a laser of 2.33 eV that is near the real gap, or above it, gives other strengths, by resonance.", "A separate calculation of its harmonic spectrum, by frozen waves, found no imaginary mode at its own wavevectors.", "The remaining notes are on the crystal's structure and ground state.", "The crystal's relaxation began in space group Pnma with 8 atoms in the primitive cell, and ended within 0.03 Å of the higher symmetry of space group Cmcm.", "The crystal lies 22 meV per atom above another structure of this formula, a measured one (COD 9016422) in space group Fm-3m.", "In its magnetic order, a distortion shifts atoms by up to 0.06 Å, which is averaged out in the structure that is given.", "Without a U, the gap in r²SCAN of a compound with moments on an open d shell can be several times too narrow."]}, "run_times": {"this_property": ["r²SCAN finite-difference Γ-point phonons with their ground state (16 atoms, 150 k-points, spin-polarised): 84 s on 16 vCPUs (AMD EPYC).", "PBEsol single point, 3 runs (16 atoms, spin-polarised): from 5 s (72 k-points) to 17 s (256 k-points) on 4 vCPUs (Intel Xeon), summing to 30 s.", "PBEsol DFPT Raman tensors and χ⁽²⁾ with their ground state (16 atoms, 100 k-points, 1,440-point k-mesh for the field's response in a reduced basis, spin-polarised): 3.3 h on 16 vCPUs (Intel Xeon).", "PBEsol single point with band energies, 2 runs (16 atoms, 256 k-points, spin-polarised): 7 s (bands at 59 k-points) and 10 s (bands at 175 k-points) on 16 vCPUs (AMD EPYC).", "PBEsol single point with band energies (16 atoms, 256 k-points, bands at 15 k-points, spin-polarised): 14 s on 4 vCPUs (Intel Xeon).", "Together these used 53 vCPU-hours."]}}